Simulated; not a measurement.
{"material": "amorphous Si₅₀Al₃₇Ca₁₃ oxynitride with 10% N", "family": "silicate glasses and oxynitrides", "design": {"base": "Si", "second": "Ca", "second_percent": 13, "third": "Al", "third_percent": 37, "fourth": null, "fourth_percent": 0, "nitrogen": 10}, "nominal_atomic_percent": {"Al": 14.2, "Ca": 4.99, "N": 6.16, "O": 55.45, "Si": 19.2}, "method": "One cell of this glass, which learned potentials quenched from the melt and DFT then relaxed. One cell's values scatter about the glass's. Springs kept the hot anions from pairing. So fast a quench leaves more disorder than a real glass has, and the composition may really crystallise or unmix. VASP then calculated the cells in r²SCAN+rVV10 at one k-point, without spin. A cell counts as relaxed if no force is over 0.15 eV/Å. A learned potential proposes how the ions follow a strain or a field, and directions in which it slides are pinned. That can leave one cell's modulus a fifth too high. The moduli are Voigt's averages, an upper bound. Neighbours are counted within 1.32 times the cation's usual distance to its three nearest anions, and their means are over the cations. The mean bond length averages each kind of bond's median. The formation energy is from the elements' crystals and molecules, whose runs had their own cutoff and k-meshes, with no correction. The electrons' responses are plain r²SCAN's. The spectrum is of independent electrons on a finer mesh, with the empty bands raised by HSE06's shift. Tauc's line is fitted where α is 30,000 to 200,000 per cm, and no gap is given where it ends well below the cells' lowest transitions. The index is at 633 nm, from ε∞ in a finite field, with that spectrum's dispersion.", "check_against_measurements": {"summary": "Against measurements on dense films and bulk glasses of oxides and oxynitrides, this method's mean error, and its root-mean-square error in a change, were: density 1% low and 5% (45 cases); Young's modulus 18% low and 21% (29 cases); index 1% high and 3% (34 cases); dielectric constant κ 3% low and 37% (76 cases); Tauc gap 13% low and 23% (31 cases, and 1 with no value). Over amorphous materials of all sorts, they were 1% high and 2% for 50 bond lengths, and 1% high and 13% for 53 coordination numbers. No formation energy or thermal conductivity was compared.", "properties": {"density": {"bar": "met", "least_change_taken_as_resolved": "12%"}, "Young's modulus": {"bar": "missed, with an error in a change of 21% (23% among films), against a bar of 11% and 64% for predicting no change", "least_change_taken_as_resolved": "26%"}, "refractive index": {"bar": "missed, with an error in a change of 4.1% among films, against a bar of 3.5% and 19% for predicting no change", "least_change_taken_as_resolved": "7%"}, "dielectric constant κ": {"bar": "missed, with an error in a change of 37% (45% among films), against a bar of 15% and 90% for predicting no change", "least_change_taken_as_resolved": "45%"}, "Tauc gap": {"bar": "missed, with an error in a change of 23%, against a bar of 9% and 39% for predicting no change", "least_change_taken_as_resolved": "26%"}, "mean bond length": {"bar": "missed, with an error in a change of 2.7% among films, against a bar of 2% and 22% for predicting no change", "least_change_taken_as_resolved": "4%"}, "mean coordination number": {"bar": "missed, with an error in a change of 13% (15% among films), against a bar of 10% and 69% for predicting no change", "least_change_taken_as_resolved": "17%"}}}, "atoms_in_the_cell": {"Al": 14, "Ca": 5, "N": 6, "O": 55, "Si": 19}, "density_g_per_cm3": 2.74, "youngs_modulus_gpa": 90.619, "mean_coordination": 4.421, "mean_bond_length_angstrom": 1.844, "formation_energy_ev_per_atom": -2.903, "static_dielectric_constant": 8.018, "refractive_index": 1.629, "tauc_gap_ev": 6.28, "bulk_modulus_gpa": 66.076, "shear_modulus_gpa": 35.637, "electronic_dielectric_constant": 2.614, "hse06_gap_between_levels_at_gamma_ev": 5.241, "failures": [], "structure_from_the_learned_potential": {"cubic_cell_side_angstrom": 10.823, "positions_angstrom": {"Al": [[6.99, 8.668, 3.791], [8.947, 2.452, 9.569], [7.884, 5.502, 8.011], [3.403, 0.114, 8.188], [6.46, 4.535, 2.188], [5.865, 7.938, 5.93], [3.59, 5.643, 5.989], [1.775, 0.831, 10.505], [0.517, 4.781, 3.044], [3.863, 8.234, 7.773], [9.931, 10.033, 10.109], [3.827, 8.006, 1.361], [8.392, 3.158, 6.97], [4.591, 10.65, 10.588]], "Ca": [[0.542, 7.114, 1.331], [4.81, 3.329, 4.387], [10.345, 1.372, 1.656], [5.33, 0.094, 5.489], [1.487, 9.806, 5.593]], "N": [[8.942, 9.688, 8.599], [10.203, 8.826, 4.055], [2.09, 8.106, 8.265], [2.83, 10.252, 9.835], [9.123, 4.111, 8.525], [6.477, 2.844, 7.623]], "O": [[0.033, 3.125, 3.406], [2.024, 3.187, 7.177], [5.445, 8.941, 4.555], [6.222, 5.387, 8.499], [2.53, 2.052, 9.542], [3.724, 1.784, 5.674], [9.442, 3.083, 0.365], [6.83, 0.367, 2.032], [9.277, 2.711, 5.535], [7.442, 1.53, 9.77], [0.002, 0.755, 10.302], [8.885, 10.219, 0.704], [1.013, 1.68, 5.258], [9.891, 0.755, 3.818], [6.237, 2.799, 2.486], [1.139, 4.222, 9.366], [7.103, 7.148, 4.899], [0.387, 8.854, 10.379], [7.207, 4.861, 3.752], [6.683, 8.668, 7.268], [2.003, 0.821, 1.468], [5.318, 7.338, 0.748], [9.681, 10.566, 6.151], [4.397, 1.058, 3.013], [4.851, 4.501, 6.348], [2.46, 10.215, 3.719], [2.0, 0.579, 7.258], [7.185, 0.429, 7.251], [6.209, 9.7, 10.813], [7.768, 10.079, 4.474], [8.583, 7.02, 7.636], [0.579, 7.655, 6.058], [9.303, 1.624, 7.964], [3.975, 4.007, 8.738], [7.787, 4.829, 6.304], [3.952, 9.807, 1.466], [3.269, 5.056, 4.386], [7.355, 8.602, 2.121], [2.175, 5.77, 6.908], [7.384, 7.736, 9.725], [0.741, 6.449, 3.673], [4.774, 8.302, 9.235], [2.01, 4.869, 2.1], [9.968, 5.211, 2.06], [7.576, 4.891, 0.911], [4.742, 4.882, 2.334], [0.049, 6.282, 8.246], [4.416, 7.143, 6.482], [3.313, 7.122, 2.721], [9.442, 6.155, 4.853], [4.889, 1.367, 0.518], [3.985, 9.786, 6.965], [9.969, 5.602, 10.501], [5.037, 0.636, 8.841], [2.491, 7.758, 0.228]], "Si": [[2.247, 1.863, 6.295], [9.154, 4.67, 0.788], [8.807, 0.125, 7.478], [1.222, 6.938, 7.398], [5.613, 1.446, 1.927], [10.534, 4.974, 9.086], [2.438, 3.436, 8.733], [7.386, 9.919, 1.208], [7.908, 5.692, 4.915], [6.477, 1.383, 8.466], [7.929, 8.331, 8.262], [10.583, 7.314, 4.64], [3.111, 0.064, 2.467], [9.367, 10.156, 4.571], [3.33, 5.521, 2.814], [5.377, 4.163, 7.859], [10.424, 2.133, 4.611], [1.95, 8.728, 9.849], [5.926, 8.058, 10.301]]}}, "structure_relaxed_by_dft": {"cubic_cell_side_angstrom": 10.795, "positions_angstrom": {"Al": [[6.946, 8.59, 3.786], [9.161, 2.293, 9.543], [7.94, 5.403, 8.042], [3.322, 0.276, 8.165], [6.448, 4.526, 2.198], [5.846, 7.91, 5.951], [3.639, 5.661, 6.065], [1.68, 0.868, 10.397], [0.518, 4.716, 2.965], [3.82, 8.317, 7.813], [9.804, 10.079, 10.081], [3.756, 7.975, 1.324], [8.407, 3.058, 6.958], [4.554, 10.588, 10.503]], "Ca": [[0.575, 7.521, 1.753], [4.884, 3.387, 4.438], [10.259, 1.405, 1.649], [5.382, 0.113, 5.573], [1.611, 9.717, 5.595]], "N": [[8.93, 9.627, 8.549], [10.286, 8.687, 3.919], [2.033, 8.123, 8.271], [2.758, 10.272, 9.772], [9.188, 3.988, 8.462], [6.483, 2.777, 7.602]], "O": [[10.644, 3.105, 3.279], [2.062, 3.24, 7.103], [5.432, 8.939, 4.589], [6.294, 5.299, 8.587], [2.539, 1.967, 9.342], [3.739, 1.792, 5.638], [9.455, 3.119, 0.369], [6.72, 0.363, 2.11], [9.161, 2.606, 5.449], [7.573, 1.429, 9.703], [10.64, 0.93, 10.149], [8.836, 10.264, 0.756], [1.031, 1.851, 5.126], [9.927, 0.669, 3.775], [6.121, 2.803, 2.46], [1.175, 4.177, 9.372], [7.016, 7.063, 4.897], [0.357, 9.031, 10.44], [7.182, 4.757, 3.793], [6.667, 8.647, 7.269], [1.883, 0.835, 1.377], [5.259, 7.322, 0.746], [9.755, 10.396, 6.086], [4.243, 1.072, 2.937], [4.903, 4.529, 6.412], [2.299, 10.144, 3.586], [1.923, 0.627, 7.139], [7.221, 0.393, 7.169], [6.205, 9.703, 0.026], [7.842, 9.929, 4.445], [8.543, 6.955, 7.633], [0.575, 7.63, 6.069], [9.352, 1.545, 7.84], [4.003, 3.98, 8.762], [7.785, 4.759, 6.332], [3.874, 9.782, 1.404], [3.39, 5.142, 4.444], [7.314, 8.564, 2.113], [2.216, 5.771, 6.959], [7.353, 7.721, 9.728], [0.781, 6.28, 3.79], [4.742, 8.442, 9.276], [2.096, 4.653, 2.218], [10.026, 5.332, 1.978], [7.578, 4.913, 0.962], [4.78, 4.999, 2.347], [0.047, 6.212, 8.198], [4.393, 7.188, 6.565], [3.13, 7.101, 2.657], [9.379, 6.13, 4.872], [4.863, 1.342, 0.457], [3.898, 9.844, 6.96], [9.849, 5.601, 10.371], [5.061, 0.61, 8.792], [2.389, 7.78, 0.238]], "Si": [[2.232, 1.916, 6.199], [9.152, 4.712, 0.765], [8.843, 0.051, 7.377], [1.221, 6.92, 7.412], [5.503, 1.446, 1.906], [10.524, 4.911, 9.054], [2.464, 3.445, 8.667], [7.334, 9.928, 1.262], [7.862, 5.622, 4.948], [6.534, 1.322, 8.448], [7.909, 8.275, 8.258], [10.579, 7.21, 4.672], [3.001, 0.072, 2.381], [9.443, 10.016, 4.494], [3.33, 5.503, 2.85], [5.429, 4.112, 7.904], [10.349, 2.11, 4.527], [1.875, 8.767, 9.839], [5.91, 8.079, 10.312]]}}, "run_times": ["melt and quench on the learned potential PET-MAD-S 1.6 (with VASP's single points, to correct its pressure), 6 runs (99 atoms): 5,159 to 6,653 s each on 4 vCPUs (AMD EPYC).", "r²SCAN+rVV10 relaxation in VASP, 6 runs (99 atoms): 342 to 1,347 s each on 16 vCPUs (AMD EPYC).", "r²SCAN response to a field in VASP, 4 runs (99 atoms): 578 to 1,484 s each on 16 vCPUs (AMD EPYC, Intel Xeon).", "r²SCAN+rVV10 force constants in VASP, 4 runs (99 atoms): 532 to 841 s each on 16 vCPUs (AMD EPYC).", "r²SCAN+rVV10 elastic constants in VASP, 6 runs (99 atoms): 647 to 2,132 s each on 16 vCPUs (AMD EPYC).", "HSE06 levels in VASP, 4 runs (99 atoms): 92 to 153 s each on 16 vCPUs (AMD EPYC).", "r²SCAN optical spectrum in VASP, 4 runs (99 atoms): 392 to 985 s each on 16 vCPUs (AMD EPYC)."]}